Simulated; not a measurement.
{"material": "amorphous Bi₅₃Ga₂₁Ta₁₈Pb₈ oxide", "family": "optical oxide films and glasses", "design": {"base": "Bi", "second": "Ta", "second_percent": 18, "third": "Ga", "third_percent": 21, "fourth": "Pb", "fourth_percent": 8}, "nominal_atomic_percent": {"Bi": 20.08, "Ga": 7.95, "O": 62.12, "Pb": 3.03, "Ta": 6.82}, "method": "One cell of this glass, which learned potentials quenched from the melt and DFT then relaxed. One cell's values scatter about the glass's. Springs kept the hot anions from pairing. So fast a quench leaves more disorder than a real glass has, and the composition may really crystallise or unmix. VASP then calculated the cells in r²SCAN+rVV10 at one k-point, without spin. A cell counts as relaxed if no force is over 0.15 eV/Å. A learned potential proposes how the ions follow a strain or a field, and directions in which it slides are pinned. That can leave one cell's modulus a fifth too high. The moduli are Voigt's averages, an upper bound. Neighbours are counted within 1.32 times the cation's usual distance to its three nearest anions, and their means are over the cations. The mean bond length averages each kind of bond's median. The formation energy is from the elements' crystals and molecules, whose runs had their own cutoff and k-meshes, with no correction. The electrons' responses are plain r²SCAN's. ε∞ and the Born charges are from our DFT code, by perturbation theory on a 3×3×3 mesh, and the ions' part of κ from its r²SCAN+rVV10 forces at one k-point. For the charges and the ions' part, our DFT code first relaxed each cell's atoms and volume again, in r²SCAN+rVV10. ε∞, the other values and any relaxed structure shown are of the cells as VASP had relaxed them. The spectrum is VASP's, of independent electrons on a 2×2×2 mesh, with the empty bands raised by HSE06's shift. Tauc's line is fitted where α is 30,000 to 200,000 per cm, and no gap is given where it ends well below the cells' lowest transitions. The index is at 633 nm, from our DFT code's ε∞, with that spectrum's dispersion.", "check_against_measurements": {"summary": "Against measurements on dense films and bulk glasses of oxides and oxynitrides, this method's mean error, and its root-mean-square error in a change, were: density 1% low and 5% (45 cases); Young's modulus 18% low and 21% (29 cases); index 1% high and 3% (34 cases); dielectric constant κ 3% low and 37% (76 cases); Tauc gap 13% low and 23% (31 cases, and 1 with no value). Over amorphous materials of all sorts, they were 1% high and 2% for 50 bond lengths, and 1% high and 13% for 53 coordination numbers. No formation energy or thermal conductivity was compared. Those cases had ε∞, the Born charges and the forces from VASP, so the index and κ with our DFT code's haven't been compared with measurements.", "properties": {"density": {"bar": "met", "least_change_taken_as_resolved": "12%"}, "Young's modulus": {"bar": "missed, with an error in a change of 21% (23% among films), against a bar of 11% and 64% for predicting no change", "least_change_taken_as_resolved": "26%"}, "refractive index": {"bar": "missed, with an error in a change of 4.1% among films, against a bar of 3.5% and 19% for predicting no change", "least_change_taken_as_resolved": "7%"}, "dielectric constant κ": {"bar": "missed, with an error in a change of 37% (45% among films), against a bar of 15% and 90% for predicting no change", "least_change_taken_as_resolved": "57%"}, "Tauc gap": {"bar": "missed, with an error in a change of 23%, against a bar of 9% and 39% for predicting no change", "least_change_taken_as_resolved": "26%"}, "mean bond length": {"bar": "missed, with an error in a change of 2.7% among films, against a bar of 2% and 22% for predicting no change", "least_change_taken_as_resolved": "4%"}, "mean coordination number": {"bar": "missed, with an error in a change of 13% (15% among films), against a bar of 10% and 69% for predicting no change", "least_change_taken_as_resolved": "17%"}}}, "atoms_in_the_cell": {"Bi": 21, "Ga": 8, "O": 64, "Pb": 3, "Ta": 7}, "density_g_per_cm3": 7.433, "youngs_modulus_gpa": null, "mean_coordination": 4.949, "mean_bond_length_angstrom": 2.153, "formation_energy_ev_per_atom": -1.836, "static_dielectric_constant": 21.358, "refractive_index": 2.171, "tauc_gap_ev": 3.685, "bulk_modulus_gpa": null, "shear_modulus_gpa": null, "electronic_dielectric_constant": 4.441, "hse06_gap_between_levels_at_gamma_ev": 3.639, "failures": [], "structure_from_the_learned_potential": {"cubic_cell_side_angstrom": 12.243, "positions_angstrom": {"Bi": [[12.089, 7.892, 5.028], [1.255, 10.328, 6.927], [11.536, 4.822, 2.664], [4.179, 9.035, 9.349], [5.803, 9.934, 3.771], [6.2, 0.441, 8.687], [11.173, 11.551, 3.369], [3.557, 5.289, 9.909], [2.628, 3.552, 3.305], [9.427, 4.843, 0.038], [0.816, 10.013, 0.905], [8.634, 3.544, 5.304], [0.717, 8.181, 9.87], [9.715, 2.429, 8.554], [3.835, 0.642, 1.546], [9.387, 6.368, 7.863], [8.264, 0.187, 5.909], [6.574, 11.236, 0.062], [6.166, 6.495, 4.532], [4.628, 0.78, 5.584], [5.208, 7.213, 0.785]], "Ga": [[6.768, 1.357, 2.998], [11.935, 2.073, 5.777], [1.406, 4.35, 6.583], [5.578, 3.746, 1.582], [9.642, 2.0, 2.254], [1.79, 0.087, 4.25], [0.411, 11.221, 10.039], [8.87, 8.157, 5.379]], "O": [[7.965, 6.689, 6.217], [8.256, 9.638, 6.401], [5.503, 0.216, 3.773], [11.343, 4.305, 0.621], [11.027, 10.235, 1.525], [3.534, 1.557, 9.511], [8.28, 2.616, 10.195], [4.501, 11.253, 9.329], [6.479, 3.142, 3.048], [6.37, 3.429, 12.209], [0.142, 0.528, 4.951], [8.366, 0.856, 7.933], [11.104, 0.962, 1.942], [10.089, 2.087, 5.973], [0.365, 1.825, 7.506], [10.116, 8.483, 4.01], [10.616, 4.196, 10.225], [0.006, 9.954, 5.203], [5.276, 5.508, 1.934], [2.445, 0.914, 12.053], [3.692, 10.224, 2.78], [2.997, 11.617, 5.453], [1.019, 3.201, 9.985], [8.911, 2.869, 0.765], [4.854, 7.189, 5.999], [10.193, 3.389, 3.372], [5.903, 8.615, 8.232], [0.949, 3.305, 2.182], [4.533, 6.633, 11.098], [2.646, 3.342, 7.531], [6.248, 0.831, 10.828], [12.14, 9.968, 8.816], [6.215, 11.743, 6.465], [1.531, 0.228, 9.279], [11.447, 6.736, 9.582], [0.651, 3.525, 5.148], [8.519, 0.921, 3.228], [6.667, 10.132, 1.93], [2.87, 1.549, 3.856], [7.379, 10.917, 9.182], [4.373, 11.476, 12.053], [2.658, 8.203, 4.792], [11.996, 8.905, 11.567], [8.671, 8.176, 8.956], [3.283, 9.267, 7.479], [11.629, 11.953, 11.302], [3.402, 6.809, 8.462], [7.463, 8.128, 4.012], [2.284, 5.809, 6.024], [0.059, 4.759, 7.814], [7.234, 1.977, 5.516], [8.452, 0.329, 0.042], [3.243, 7.608, 1.287], [2.11, 10.544, 10.678], [10.429, 7.562, 6.44], [8.812, 3.987, 7.454], [1.108, 8.59, 2.53], [4.935, 7.903, 3.289], [9.673, 5.99, 1.886], [1.103, 8.149, 6.926], [0.993, 11.544, 2.785], [3.897, 2.882, 1.635], [6.129, 0.858, 1.219], [1.555, 5.763, 10.457]], "Pb": [[9.936, 10.682, 11.765], [9.118, 8.208, 2.101], [0.204, 1.982, 0.305]], "Ta": [[3.077, 7.423, 6.581], [1.803, 2.114, 8.716], [2.97, 8.536, 2.955], [3.224, 12.146, 10.579], [7.567, 9.388, 8.137], [7.503, 1.973, 11.732], [12.207, 4.959, 9.654]]}}, "structure_relaxed_by_dft": {"cubic_cell_side_angstrom": 12.064, "positions_angstrom": {"Bi": [[11.902, 7.639, 4.945], [1.181, 10.235, 6.756], [11.459, 5.163, 2.09], [4.125, 8.882, 9.32], [5.622, 9.821, 3.94], [6.316, 0.44, 8.653], [10.997, 11.317, 3.367], [3.441, 5.173, 9.89], [2.472, 3.627, 3.253], [9.092, 4.843, 11.744], [0.84, 9.803, 0.905], [8.524, 3.331, 5.044], [0.594, 7.978, 9.384], [9.682, 2.24, 8.384], [3.785, 0.729, 1.6], [9.184, 6.056, 7.789], [8.166, 0.013, 5.736], [6.454, 11.024, 0.175], [6.044, 6.297, 4.452], [4.654, 0.852, 5.647], [5.184, 7.289, 0.752]], "Ga": [[6.672, 1.46, 3.038], [11.822, 1.961, 5.672], [1.34, 4.304, 6.63], [5.512, 3.798, 1.583], [9.701, 2.186, 2.15], [1.876, 0.009, 4.145], [0.398, 10.887, 9.966], [8.709, 7.918, 5.332]], "O": [[7.785, 6.413, 6.093], [8.17, 9.445, 6.361], [5.485, 0.238, 3.805], [11.265, 4.732, 11.986], [10.846, 10.01, 1.489], [3.5, 1.557, 9.452], [8.022, 2.258, 9.88], [4.528, 11.097, 9.223], [6.26, 3.234, 3.167], [6.479, 3.477, 0.047], [0.248, 0.361, 4.96], [8.446, 0.48, 7.751], [11.03, 0.957, 2.009], [9.972, 1.854, 5.708], [0.293, 1.814, 7.463], [9.936, 8.157, 3.92], [10.196, 4.006, 9.81], [11.939, 9.725, 5.09], [5.299, 5.581, 1.915], [2.342, 0.844, 11.944], [3.543, 10.18, 2.827], [3.085, 11.456, 5.389], [0.958, 3.104, 10.02], [9.042, 2.837, 0.502], [4.774, 7.1, 5.932], [10.225, 3.73, 3.015], [5.846, 8.446, 8.153], [0.925, 3.512, 1.906], [4.619, 6.54, 10.908], [2.628, 3.262, 7.504], [6.028, 0.774, 10.825], [11.888, 9.905, 8.499], [6.098, 11.486, 6.482], [1.529, 0.165, 9.185], [11.067, 6.583, 9.604], [0.678, 3.462, 5.124], [8.485, 1.407, 3.303], [6.598, 10.102, 2.143], [2.772, 1.578, 3.693], [7.329, 10.688, 9.301], [4.266, 11.203, 11.997], [2.529, 8.179, 4.79], [11.847, 9.145, 11.059], [8.538, 7.967, 8.935], [3.17, 9.127, 7.461], [11.393, 11.895, 11.046], [3.267, 6.68, 8.407], [7.269, 7.999, 3.999], [2.231, 5.708, 5.921], [0.198, 4.778, 8.015], [7.054, 1.849, 5.56], [8.36, 0.289, 0.139], [3.181, 7.678, 1.162], [2.18, 10.281, 10.47], [10.255, 7.264, 6.378], [8.801, 3.789, 7.205], [1.018, 8.302, 2.49], [4.766, 7.8, 3.262], [9.451, 6.035, 1.469], [0.995, 7.986, 6.894], [0.986, 11.283, 2.719], [3.826, 2.973, 1.557], [6.12, 0.954, 1.271], [1.497, 5.766, 10.521]], "Pb": [[9.78, 10.479, 11.486], [8.864, 8.203, 2.028], [0.191, 1.814, 0.173]], "Ta": [[3.016, 7.315, 6.532], [1.751, 2.063, 8.689], [2.904, 8.454, 2.937], [3.238, 11.923, 10.452], [7.502, 9.224, 8.13], [7.417, 1.873, 11.604], [11.919, 4.856, 9.893]]}}, "notes_on_the_results": {"why_null": "Values of youngs_modulus_gpa, bulk_modulus_gpa and shear_modulus_gpa that aren't known to be sound are left out."}, "run_times": ["r²SCAN response to a field in our DFT code, 8 runs (98 to 103 atoms): 39 to 53 s each on one H100.", "r²SCAN+rVV10 relaxation in our DFT code, 4 runs (98 to 103 atoms): 119 to 600 s each on 8 vCPUs (AMD EPYC, Intel Xeon).", "r²SCAN+rVV10 force constants in our DFT code, along moves proposed by the learned potential PET-MAD-S 1.6, 4 runs (98 to 103 atoms): 177 to 461 s each on 8 vCPUs (AMD EPYC, Intel Xeon)."]}